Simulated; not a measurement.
{"formula": "Ti2Ni2Sn", "space_group": "Cmmm", "property": "relaxed structure and formation energy", "method": {"name": "r²SCAN", "program": "dft", "known_error": "On alloys and other crystals with few anions or none in our tests, it missed measured formation enthalpies by 0.05 eV per atom and volumes by 1.5% on average. Its competing phases and elements may have used any of our builds. Put on one zero, their energies agreed within 0.13 meV per atom in nine of ten, but about one magnetic run in fifty ended in another state."}, "notes": ["A learned potential took the relaxation's first steps, and DFT finished it. No distortion of lower symmetry was looked for, except any that an order of spins or orbitals brings, so the crystal may be unstable against one.", "The values with spin–orbit coupling rest on a further run, with no atom moved. All the others leave it out.", "The hull is built from a list of measured and predicted phases of these elements, in the same method. Most of those were relaxed by a learned potential and then loosely by DFT, which in a few left the potential's cell as it was.", "In our tests the cohesive energies of 22 transition metals missed by 0.4 eV per atom on average, and a compound carries its elements' errors in proportion.", "The states at the Fermi level are averaged over about 0.1 eV.", "The formation energy is relative to ω-Ti (lower in r²SCAN than its usual form), ferromagnetic fcc Ni and grey Sn.", "r²SCAN puts grey tin, the reference for Sn, about 0.1 eV per atom too far below white tin, the metal (against the real difference in Mehl et al., arXiv:2010.07168). So a metal's formation energy can be about 0.1 eV too high for each Sn atom, as our fit to measured intermetallics also finds, with a wide scatter. That changes its energy above the hull only where elemental Sn is a competing phase."], "structure": {"cell": {"a": 3.883, "b": 12.842, "c": 3.073}, "sites": [["Ti", "4i", 0, 0.1448, 0], ["Ni", "4j", 0, 0.3037, 0.5], ["Sn", "2c", 0.5, 0, 0.5]], "relaxed_in": "r²SCAN", "before_relaxation": {"source": "a calculated one from the Alexandria database", "space_group": "Cmmm", "cell": {"a": 3.918, "b": 12.951, "c": 3.09}, "sites": [["Ti", "4i", 0, 0.1437, 0], ["Ni", "4j", 0, 0.3032, 0.5], ["Sn", "2c", 0.5, 0, 0.5]]}}, "values": {"formation_energy_eV_per_atom": -0.407, "energy_above_hull_meV_per_atom": 102, "cohesive_energy_eV_per_atom": 4.79, "band_gap_eV": 0.0, "states_at_fermi_level_per_eV_per_atom": 0.55, "unenhanced_sommerfeld_coefficient_mJ_per_K2_per_mol_of_atoms": 1.31, "density_g_per_cm3": 7.19, "volume_Å3_per_atom": 15.33, "magnetic_order": "none", "formation_energy_with_spin_orbit_eV_per_atom": -0.407, "band_gap_with_spin_orbit_eV": 0.0, "states_at_fermi_level_with_spin_orbit_per_eV_per_atom": 0.55, "dimensions_of_bonding": 3, "is_polar": false, "nearest_neighbours_Å": {"Ni–Ni": 2.38, "Ni–Sn": 2.52, "Ti–Ni": 2.55}, "neighbours": {"Ti": "6 Ni (2 at 2.55 and 4 at 2.56 Å), 2 Ti at 3.07 Å and 4 Sn at 3.10 Å", "Ni": "2 Ni at 2.38 Å, 1 Sn at 2.52 Å and 6 Ti (2 at 2.55 and 4 at 2.56 Å)", "Sn": "2 Ni at 2.52 Å (180° apart), 2 Sn at 3.07 Å and 8 Ti at 3.10 Å [distorted cuboctahedron]"}, "lowest_mixture_of_other_formulas": [{"formula": "TiNiSn", "space_group": "F-43m", "share_of_atoms": 0.6, "formation_energy_eV_per_atom": -0.581, "structure_is_from": "the Materials Project"}, {"formula": "TiNi", "space_group": "Cmcm", "share_of_atoms": 0.4, "formation_energy_eV_per_atom": -0.4, "structure_is_from": "the Materials Project"}], "energy_above_that_mixture_meV_per_atom": 102}, "notes_on_the_results": {"notes": ["Another structure of this formula, one built by analogy in space group P4_2/mnm, lies 89 meV per atom below the crystal. That structure has a formation energy of −0.496 eV per atom and 14.7 Å³ per atom, and is listed with 20 atoms in its primitive cell. On its own mesh of k-points, that structure's gap is zero in r²SCAN.", "No lower state came from starting with parallel or opposed spins."]}, "run_times": {"relaxation_and_ground_state": ["The learned potential PET-OMat, first guess at the structure, which DFT may not use (5 atoms): 11 s on 4 vCPUs (AMD EPYC).", "r²SCAN single point, 11 runs: from 7 s (5 atoms, 432 k-points, light settings) to 25 s (10 atoms, 216 k-points, spin-polarised, light settings) on 4 vCPUs (Intel Xeon), summing to 2.9 min.", "r²SCAN single point (10 atoms, 216 k-points, spin-polarised, light settings): 11 s on 16 vCPUs (Intel Xeon).", "r²SCAN relaxation (5 atoms, 480 k-points, 5 steps): 16 s on 4 vCPUs (Intel Xeon).", "r²SCAN single point with band energies (5 atoms, 560 k-points, bands at 448 k-points): 20 s on 4 vCPUs (Intel Xeon).", "r²SCAN single point with density of states (5 atoms, 256 k-points, 2,048-point k-mesh for the density of states): 16 s on 4 vCPUs (Intel Xeon).", "r²SCAN+SOC single point with density of states (5 atoms, 256 k-points, 2,048-point k-mesh for the density of states): 14 s on 16 vCPUs (Intel Xeon).", "Together these used 22 vCPU-minutes."]}}